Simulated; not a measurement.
{"material": "amorphous Hf₈₃Y₁₂Si₅ oxide", "family": "amorphous high-κ oxides", "design": {"base": "Hf", "second": "Y", "second_percent": 12, "third": "Si", "third_percent": 5, "fourth": null, "fourth_percent": 0, "nitrogen": 0}, "nominal_atomic_percent": {"Hf": 28.23, "O": 65.99, "Si": 1.7, "Y": 4.08}, "method": "One cell of this glass, which learned potentials quenched from the melt and DFT then relaxed. One cell's values scatter about the glass's. Springs kept the hot anions from pairing. So fast a quench leaves more disorder than a real glass has, and the composition may really crystallise or unmix. VASP then calculated the cells in r²SCAN+rVV10 at one k-point, without spin. A cell counts as relaxed if no force is over 0.15 eV/Å. A learned potential proposes how the ions follow a strain or a field, and directions in which it slides are pinned. That can leave one cell's modulus a fifth too high. The moduli are Voigt's averages, an upper bound. Neighbours are counted within 1.32 times the cation's usual distance to its three nearest anions, and their means are over the cations. The mean bond length averages each kind of bond's median. The formation energy is from the elements' crystals and molecules, whose runs had their own cutoff and k-meshes, with no correction. The electrons' responses are plain r²SCAN's. The spectrum is of independent electrons on a finer mesh, with the empty bands raised by HSE06's shift. Tauc's line is fitted where α is 30,000 to 200,000 per cm, and no gap is given where it ends well below the cells' lowest transitions. The index is at 633 nm, from ε∞ in a finite field, with that spectrum's dispersion.", "check_against_measurements": {"summary": "Against measurements on dense films and bulk glasses of oxides and oxynitrides, this method's mean error, and its root-mean-square error in a change, were: density 1% low and 5% (45 cases); Young's modulus 18% low and 21% (29 cases); index 1% high and 3% (34 cases); dielectric constant κ 3% low and 37% (76 cases); Tauc gap 13% low and 23% (31 cases, and 1 with no value). Over amorphous materials of all sorts, they were 1% high and 2% for 50 bond lengths, and 1% high and 13% for 53 coordination numbers. No formation energy or thermal conductivity was compared.", "properties": {"density": {"bar": "met", "least_change_taken_as_resolved": "12%"}, "Young's modulus": {"bar": "missed, with an error in a change of 21% (23% among films), against a bar of 11% and 64% for predicting no change", "least_change_taken_as_resolved": "26%"}, "refractive index": {"bar": "missed, with an error in a change of 4.1% among films, against a bar of 3.5% and 19% for predicting no change", "least_change_taken_as_resolved": "7%"}, "dielectric constant κ": {"bar": "missed, with an error in a change of 37% (45% among films), against a bar of 15% and 90% for predicting no change", "least_change_taken_as_resolved": "57%"}, "Tauc gap": {"bar": "missed, with an error in a change of 23%, against a bar of 9% and 39% for predicting no change", "least_change_taken_as_resolved": "26%"}, "mean bond length": {"bar": "missed, with an error in a change of 2.7% among films, against a bar of 2% and 22% for predicting no change", "least_change_taken_as_resolved": "4%"}, "mean coordination number": {"bar": "missed, with an error in a change of 13% (15% among films), against a bar of 10% and 69% for predicting no change", "least_change_taken_as_resolved": "17%"}}}, "atoms_in_the_cell": {"Hf": 29, "O": 66, "Si": 1, "Y": 4}, "density_g_per_cm3": 8.679, "youngs_modulus_gpa": 124.063, "mean_coordination": 6.235, "mean_bond_length_angstrom": 2.113, "formation_energy_ev_per_atom": -3.737, "static_dielectric_constant": 18.706, "refractive_index": 2.049, "tauc_gap_ev": 5.585, "bulk_modulus_gpa": 128.0, "shear_modulus_gpa": 46.345, "electronic_dielectric_constant": 4.081, "hse06_gap_between_levels_at_gamma_ev": 5.498, "failures": [], "structure_from_the_learned_potential": {"cubic_cell_side_angstrom": 10.837, "positions_angstrom": {"Hf": [[0.583, 4.248, 10.457], [9.387, 4.33, 4.887], [5.092, 8.593, 5.831], [2.173, 8.514, 7.089], [7.388, 6.638, 7.121], [10.781, 2.05, 1.938], [1.934, 4.157, 3.716], [10.372, 6.347, 7.702], [7.305, 2.547, 3.725], [8.872, 7.287, 10.511], [1.58, 0.486, 4.657], [7.425, 6.853, 3.627], [9.837, 9.515, 8.464], [4.907, 4.44, 1.973], [1.622, 3.211, 7.459], [10.219, 8.723, 5.161], [0.366, 9.716, 1.111], [2.565, 8.129, 3.626], [3.704, 4.265, 9.885], [9.931, 1.539, 6.526], [1.711, 0.684, 9.545], [5.111, 0.409, 4.012], [3.564, 10.211, 1.136], [5.958, 9.338, 9.285], [2.636, 7.458, 10.536], [9.047, 1.547, 9.616], [5.57, 7.471, 1.045], [0.215, 6.307, 2.308], [4.554, 0.722, 7.183]], "O": [[1.068, 7.676, 1.038], [2.017, 2.998, 9.751], [8.543, 6.165, 8.695], [6.553, 3.283, 1.814], [10.07, 5.711, 0.351], [3.663, 8.156, 1.631], [1.088, 1.581, 6.182], [2.306, 7.329, 8.606], [3.941, 9.548, 7.382], [10.481, 7.724, 9.234], [3.459, 4.233, 7.883], [4.435, 0.814, 2.159], [1.982, 10.01, 2.578], [9.081, 8.346, 6.976], [0.203, 5.1, 4.121], [1.158, 1.033, 0.686], [0.857, 4.107, 1.741], [2.844, 1.447, 7.945], [4.002, 3.169, 0.723], [4.416, 9.253, 3.957], [6.159, 8.126, 7.64], [0.373, 7.954, 3.518], [8.547, 2.368, 5.312], [9.199, 3.104, 2.855], [3.937, 4.198, 3.64], [0.072, 1.928, 8.538], [6.379, 4.874, 7.374], [7.922, 8.938, 9.642], [9.832, 2.935, 0.162], [5.688, 6.18, 2.655], [7.371, 4.599, 4.282], [8.561, 8.37, 4.257], [0.505, 4.806, 8.484], [2.381, 3.88, 5.645], [10.294, 10.762, 5.24], [8.879, 0.387, 7.874], [5.711, 9.818, 0.542], [9.471, 8.599, 1.093], [0.939, 9.978, 7.987], [2.001, 9.562, 10.581], [5.817, 10.51, 5.839], [6.311, 7.008, 5.353], [6.905, 8.304, 2.301], [7.718, 1.02, 0.149], [10.004, 0.205, 2.217], [3.615, 0.589, 10.371], [5.527, 2.366, 4.557], [9.026, 5.95, 2.743], [7.263, 6.329, 0.365], [1.68, 9.377, 5.151], [7.023, 0.602, 3.232], [7.979, 2.914, 8.539], [4.525, 5.716, 0.377], [5.748, 0.39, 8.804], [4.616, 8.013, 10.022], [5.6, 2.512, 7.148], [10.485, 3.571, 6.403], [2.223, 6.17, 3.05], [0.569, 7.408, 6.37], [1.268, 2.147, 3.455], [3.372, 7.525, 5.588], [10.261, 10.629, 10.175], [2.135, 5.496, 10.568], [9.018, 5.915, 6.081], [3.468, 0.815, 5.237], [5.669, 3.467, 9.595]], "Si": [[6.487, 3.427, 8.182]], "Y": [[4.622, 4.107, 5.821], [7.924, 10.155, 1.686], [5.53, 1.587, 0.135], [8.369, 4.453, 1.212]]}}, "structure_relaxed_by_dft": {"cubic_cell_side_angstrom": 10.817, "positions_angstrom": {"Hf": [[0.579, 4.229, 10.43], [9.37, 4.321, 4.864], [5.095, 8.584, 5.826], [2.183, 8.494, 7.075], [7.395, 6.639, 7.098], [10.764, 2.04, 1.935], [1.931, 4.135, 3.701], [10.361, 6.339, 7.697], [7.28, 2.541, 3.714], [8.847, 7.265, 10.494], [1.576, 0.48, 4.653], [7.402, 6.826, 3.611], [9.831, 9.496, 8.466], [4.882, 4.461, 1.957], [1.619, 3.201, 7.432], [10.203, 8.699, 5.155], [0.374, 9.685, 1.125], [2.57, 8.105, 3.62], [3.689, 4.259, 9.857], [9.901, 1.53, 6.509], [1.714, 0.686, 9.521], [5.103, 0.405, 3.995], [3.552, 10.197, 1.125], [5.935, 9.345, 9.258], [2.639, 7.424, 10.535], [9.033, 1.537, 9.599], [5.566, 7.474, 1.032], [0.206, 6.292, 2.307], [4.557, 0.741, 7.155]], "O": [[1.086, 7.66, 1.054], [2.016, 2.985, 9.72], [8.529, 6.16, 8.692], [6.524, 3.297, 1.815], [10.055, 5.694, 0.359], [3.66, 8.146, 1.631], [1.079, 1.57, 6.176], [2.288, 7.308, 8.597], [3.947, 9.536, 7.375], [10.464, 7.707, 9.242], [3.456, 4.24, 7.859], [4.397, 0.826, 2.155], [1.978, 9.991, 2.585], [9.074, 8.303, 6.986], [0.218, 5.094, 4.116], [1.155, 1.024, 0.682], [0.862, 4.088, 1.736], [2.843, 1.445, 7.92], [3.981, 3.178, 0.722], [4.414, 9.233, 3.947], [6.18, 8.143, 7.618], [0.372, 7.943, 3.512], [8.527, 2.367, 5.29], [9.182, 3.101, 2.848], [3.932, 4.2, 3.629], [0.07, 1.914, 8.524], [6.377, 4.884, 7.371], [7.896, 8.933, 9.669], [9.818, 2.918, 0.164], [5.651, 6.199, 2.652], [7.34, 4.593, 4.278], [8.535, 8.328, 4.274], [0.486, 4.775, 8.464], [2.381, 3.863, 5.629], [10.275, 10.731, 5.242], [8.861, 0.373, 7.868], [5.688, 9.828, 0.537], [9.475, 8.551, 1.11], [0.94, 9.952, 7.97], [1.994, 9.543, 10.563], [5.82, 10.497, 5.819], [6.295, 6.988, 5.343], [6.919, 8.291, 2.27], [7.703, 1.049, 0.161], [9.991, 0.195, 2.232], [3.607, 0.592, 10.341], [5.502, 2.359, 4.546], [9.01, 5.911, 2.757], [7.243, 6.289, 0.378], [1.678, 9.351, 5.152], [6.993, 0.601, 3.19], [7.975, 2.912, 8.519], [4.483, 5.745, 0.352], [5.736, 0.417, 8.79], [4.602, 8.023, 9.997], [5.599, 2.523, 7.123], [10.478, 3.554, 6.37], [2.229, 6.157, 3.038], [0.574, 7.393, 6.36], [1.263, 2.134, 3.453], [3.374, 7.504, 5.578], [10.218, 10.602, 10.174], [2.116, 5.475, 10.544], [9.02, 5.897, 6.077], [3.461, 0.809, 5.23], [5.659, 3.466, 9.583]], "Si": [[6.48, 3.433, 8.167]], "Y": [[4.621, 4.13, 5.803], [7.923, 10.138, 1.654], [5.518, 1.588, 0.161], [8.353, 4.419, 1.189]]}}, "run_times": ["melt and quench on the learned potential PET-MAD-S 1.6 (with VASP's single points, to correct its pressure), 6 runs (100 atoms): 3,410 to 7,679 s each on 4 vCPUs (AMD EPYC, Intel Xeon).", "r²SCAN+rVV10 relaxation in VASP, 6 runs (100 atoms): 281 to 565 s each on 16 vCPUs (AMD EPYC, Intel Xeon).", "r²SCAN response to a field in VASP, 4 runs (100 atoms): 904 to 2,010 s each on 16 vCPUs (AMD EPYC, Intel Xeon).", "r²SCAN+rVV10 force constants in VASP, 4 runs (100 atoms): 610 to 1,058 s each on 16 vCPUs (AMD EPYC).", "r²SCAN+rVV10 elastic constants in VASP, 5 runs (100 atoms): 886 to 1,366 s each on 16 vCPUs (AMD EPYC).", "HSE06 levels in VASP, 4 runs (100 atoms): 315 to 647 s each on 16 vCPUs (AMD EPYC).", "r²SCAN optical spectrum in VASP, 4 runs (100 atoms): 577 to 951 s each on 16 vCPUs (AMD EPYC, Intel Xeon).", "r²SCAN+rVV10 elastic constants in VASP, with no result: 1,211 s on 16 vCPUs (AMD EPYC)."]}